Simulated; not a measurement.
{"formula": "LaPd2Sb2", "space_group": "P4/nmm", "property": "plasma frequency and Fermi velocity", "method": {"name": "r²SCAN", "program": "The DFT code and BoltzTraP2 26.3.1", "known_error": "In our tests on 28 metals, its plasma frequencies missed the measured ones by 13% in the median and were mostly too high, most of all in the magnets Fe and FeSn, at 1.7 and 2.6 times the measured."}, "notes": ["BoltzTraP2 interpolated the bands from 1470 irreducible k-points. The sums over the Fermi surface are at 300 K, without spin–orbit coupling. The plasma frequency is Drude's, unscreened. All electrons are taken to have one mean free path λ, which isn't calculated. Correlations that make electrons heavier are left out."], "caution": "The crystal's structure or ground state is in some doubt; see the notes after the results.", "structure": {"origin_choice": 2, "cell": {"a": 4.684, "c": 10.472}, "sites": [["La", "2c", 0.25, 0.25, 0.2416], ["Pd", "2a", 0.75, 0.25, 0], ["Pd", "2c", 0.25, 0.25, 0.624], ["Sb", "2b", 0.75, 0.25, 0.5], ["Sb", "2c", 0.25, 0.25, 0.8728]], "relaxed_in": "r²SCAN", "starting_structure": "a calculated one from the Materials Project"}, "values": {"plasma_frequency_eV": 3.83, "rms_fermi_velocity_1e5_m_per_s": 6.26, "resistivity_times_mean_free_path_1e-16_ohm_m2": 22.0, "lowest_plasma_frequency_eV": 3.0, "highest_plasma_frequency_eV": 4.18, "resistivity_times_mean_free_path_along_best_axis_1e-16_ohm_m2": 18.3, "resistivity_times_mean_free_path_along_worst_axis_1e-16_ohm_m2": 36.9}, "ground_state": {"method": "r²SCAN", "program": "dft", "energy_above_hull_meV_per_atom": 0, "magnetic_order": "none"}, "notes_on_the_results": {"notes": ["The plasma frequency is 4.18 eV in the ab plane and 3.00 along c, with a root mean square of 3.83.", "The resistivity times λ is 18.3 × 10⁻¹⁶ Ω m² in the ab plane and 36.9 along c, with a harmonic mean of 22.0.", "The remaining notes are on the crystal's structure and ground state.", "Learned potentials relaxed some other structures of this formula and put them higher, and DFT didn't calculate them, so one may still be lower."]}, "run_times": {"this_property": ["r²SCAN single point with band energies (10 atoms, 196 k-points, bands at 40 k-points): 13 s on 4 vCPUs (AMD EPYC).", "r²SCAN single point with band energies, 9 runs (10 atoms, 196 k-points): from 16 s (bands at 228 k-points) to 51 s (bands at 735 k-points) on 16 vCPUs, summing to 4.2 min.", "BoltzTraP2, band interpolation and Boltzmann transport, 5 runs (10 atoms): from 2 s (6 bands, 40 irreducible k-points) to 12 s (7 bands, 1,470 irreducible k-points) on 4 vCPUs (AMD EPYC), summing to 24 s.", "Together these used 70 vCPU-minutes."]}}